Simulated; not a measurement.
{"formula": "ScZr4Co5", "space_group": "P4/mmm", "property": "relaxed structure and formation energy", "method": {"name": "r²SCAN", "program": "dft", "known_error": "On magnetic metals in our tests, it missed measured formation enthalpies by 0.08 eV per atom and volumes by 2% on average. Its competing phases and elements may have used any of our builds. Put on one zero, their energies agreed within 0.13 meV per atom in nine of ten, but about one magnetic run in fifty ended in another state."}, "notes": ["A learned potential took the relaxation's first steps, and DFT finished it. No distortion of lower symmetry was looked for, except any that an order of spins or orbitals brings, so the crystal may be unstable against one.", "The hull is built from a list of measured and predicted phases of these elements, in the same method. Most of those were relaxed by a learned potential and then loosely by DFT, which in a few left the potential's cell as it was.", "In our tests the cohesive energies of 22 transition metals missed by 0.4 eV per atom on average, and a compound carries its elements' errors in proportion.", "The states at the Fermi level are averaged over about 0.1 eV.", "A label such as Zr1 counts that element's sites, in the structure's order.", "The formation energy is relative to hcp Sc (ferromagnetic in r²SCAN, unlike the real metal; the moments lower that metal by about 40 meV per Sc atom), ω-Zr (lower in r²SCAN than its usual form) and ferromagnetic fcc Co (lower in r²SCAN than its usual form).", "Our list of phases has no other structure of this formula, so none was compared.", "r²SCAN puts the magnetic metals Cr, Fe and Co too low in energy beside many of their compounds, so one that has been made can seem unstable, most of all where that element is among its competing phases. In our tests, the formation energies of CoSb, Co₂P, Zr₂Co, HfCo₂, FeGe, FeSi and Cr₃Si lay about 0.1 to 0.2 eV per atom above measured ones, but those of Pt's alloys with Cr or Fe (CrPt₃, FePt, FePt₃ and Fe₃Pt) lay about as far below.", "r²SCAN can give a metal moments that are too large, or that the real one lacks, and can choose the wrong order."], "values": {"formation_energy_eV_per_atom": -0.327, "energy_above_hull_meV_per_atom": 4, "cohesive_energy_eV_per_atom": 5.37, "band_gap_eV": 0.0, "states_at_fermi_level_per_eV_per_atom": 0.49, "unenhanced_sommerfeld_coefficient_mJ_per_K2_per_mol_of_atoms": 1.15, "density_g_per_cm3": 7.14, "volume_Å3_per_atom": 16.38, "magnetic_order": "ferromagnetic", "kind_of_order_is_decided_in_this_method": true, "net_moment_μB_per_formula_unit": 4.15, "dimensions_of_bonding": 3, "is_polar": false, "nearest_neighbours_Å": {"Zr–Co": 2.72, "Sc–Co": 2.8}, "neighbours": {"Sc": "8 Co at 2.80 Å, 2 Zr at 3.16 Å and 4 Sc at 3.20 Å", "Zr1": "8 Co (4 at 2.72 and 4 at 2.79 Å), 1 Sc at 3.16 Å and 5 Zr (4 at 3.20 and 1 at 3.23 Å)", "Zr2": "8 Co (4 at 2.77 and 4 at 2.78 Å) and 6 Zr (4 at 3.20, 1 at 3.22 and 1 at 3.23 Å)", "Co1": "8 Zr at 2.78 Å and 6 Co at 3.20 Å", "Co2": "4 Zr at 2.72 Å, 4 Sc at 2.80 Å and 6 Co (1 at 3.15, 4 at 3.20 and 1 at 3.29 Å)", "Co3": "8 Zr (4 at 2.77 and 4 at 2.79 Å) and 6 Co (1 at 3.15 and 5 at 3.20 Å)"}, "lowest_mixture_of_other_formulas": [{"formula": "ScZr2Co3", "space_group": "P-3m1", "share_of_atoms": 0.6, "formation_energy_eV_per_atom": -0.339, "structure_is_from": "Alexandria"}, {"formula": "ZrCo", "space_group": "Pm-3m", "share_of_atoms": 0.4, "formation_energy_eV_per_atom": -0.318, "structure_is_from": "the Materials Project"}], "energy_above_that_mixture_meV_per_atom": 4}, "structure": {"cell": {"a": 3.199, "c": 15.999}, "sites": [["Sc", "1a", 0, 0, 0], ["Zr", "2g", 0, 0, 0.1976], ["Zr", "2g", 0, 0, 0.3995], ["Co", "1d", 0.5, 0.5, 0.5], ["Co", "2h", 0.5, 0.5, 0.1027], ["Co", "2h", 0.5, 0.5, 0.2998]], "relaxed_in": "r²SCAN", "before_relaxation": {"source": "a calculated one from the Alexandria database", "space_group": "P4/mmm", "cell": {"a": 3.186, "c": 15.928}, "sites": [["Sc", "1a", 0, 0, 0], ["Zr", "2g", 0, 0, 0.1975], ["Zr", "2g", 0, 0, 0.3995], ["Co", "1d", 0.5, 0.5, 0.5], ["Co", "2h", 0.5, 0.5, 0.1015], ["Co", "2h", 0.5, 0.5, 0.2983]]}}, "run_times": {"relaxation_and_ground_state": ["The learned potential PET-OMat, first guess at the structure, which DFT may not use (10 atoms): 7 s on 4 vCPUs (Intel Xeon).", "r²SCAN single point, 9 runs (10 atoms): from 14 s (256 k-points, light settings) to 51 s (512 k-points, spin-polarised) on 4 vCPUs (Intel Xeon), summing to 4.5 min.", "r²SCAN single point, 22 runs (spin-polarised): from 7 s (20 atoms, 128 k-points, light settings) to 1.8 min (40 atoms, 144 k-points) on 16 vCPUs, summing to 8.5 min.", "r²SCAN relaxation, 5 runs (spin-polarised): from 14 s (10 atoms, 256 k-points, 4 steps) to 4.3 min (40 atoms, 144 k-points, 4 steps) on 16 vCPUs (Intel Xeon), summing to 8.3 min.", "r²SCAN single point with band energies (10 atoms, 512 k-points, bands at 162 k-points, spin-polarised): 33 s on 16 vCPUs (Intel Xeon).", "Together these used 4.9 vCPU-hours."]}}